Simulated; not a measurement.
{"formula": "Sc2CoNi", "space_group": "Fm-3m", "property": "optical response and colour of a metal", "method": {"name": "r²SCAN", "program": "dft", "known_error": "In our tests on 21 metals, its reflectance near 633 nm missed the measured one by 4 percentage points in the median, but by 19 to 28 in copper, TiN and AuAl₂, and in an earlier test by 38 in VN."}, "notes": ["The spectrum is that of independent particles, without local fields or spin–orbit coupling. The free electrons' damping isn't calculated, but taken as 0.1 eV. The transitions between bands are smeared by 0.1 eV, and their lifetimes, which would smooth peaks and dips, are left out.", "A reflectance is a flat surface's at normal incidence, and the colour is that of its mirror reflection in daylight. They and ε are means over polarisations. The film is free-standing and has that mean ε, and the sunlight is AM1.5G. The sphere is far smaller than the wavelength, and a value for a range is a mean over photon energy. The dip is the lowest clear local minimum from 390 to 750 nm, and its place is only rough.", "These are the figures of the magnetic order that is given, and can change much with that order. The plasma energy and colour can be far off if the moments are false.", "The lowest plasmon is taken as the first energy at which ε₁ rises through zero with an ε₂ under 2, or under 5 if that zero is sharp. The strongest peak of energy loss can lie far higher. Over 8 eV ε₁ often grazes zero, so the plasmon can be many eV wide, and another zero could have counted. Its energy hasn't been tested against measurement.", "The remaining notes are on the crystal's structure and ground state.", "r²SCAN puts the magnetic metals Cr, Fe and Co too low in energy beside many of their compounds, so one that has been made can seem unstable, most of all where that element is among its competing phases.", "r²SCAN can give a metal moments that are too large, or that the real one lacks, and can choose the wrong order."], "structure": {"cell": {"a": 6.315}, "sites": [["Sc", "8c", 0.25, 0.25, 0.25], ["Co", "4a", 0, 0, 0], ["Ni", "4b", 0.5, 0.5, 0.5]], "relaxed_in": "r²SCAN", "starting_structure": "a calculated one from the Materials Project"}, "values": {"unscreened_plasma_energy_of_free_electrons_eV": 4.9, "lowest_plasmon_eV": 13.56, "interband_onset_eV": null, "reflectance_percent": {"450 nm": 39, "550 nm": 42, "633 nm": 47, "650 nm": 49}, "permittivity_at_633_nm": {"ε1": -0.47, "ε2": 13}, "dip_in_reflectance": {"wavelength_nm": 420, "reflectance_percent": 39}, "interband_ε2": {"0.5 eV": 16, "0.75 eV": 12, "1 eV": 13, "1.25 eV": 17, "1.5 eV": 23, "2 eV": 12, "3 eV": 11, "5 eV": 8.6}, "plasmonic_quality_−ε1/ε2_at_633_nm": 0.04, "colour_CIELAB": {"L*": 72, "a*": 0, "b*": 4, "C*": 4}, "sunlight_absorbed_by_an_opaque_piece_percent": 48, "daylight_through_a_10_nm_film_percent": 35, "absorption_of_a_small_sphere_in_water_um2_per_um3": {"400 to 700 nm": 17, "700 to 1350 nm": 7.2}, "mean_interband_ε2_from_800_to_2500_nm": 15}, "ground_state": {"method": "r²SCAN", "program": "dft", "energy_above_hull_meV_per_atom": 11, "magnetic_order": "ferromagnetic"}, "notes_on_the_results": {"notes": ["The mean ε₁ first rises through zero at 1.09 eV, but with an ε₂ of 15 that is too damped to count as a plasmon. The lowest zero that is sharp, or has little loss, is the plasmon at 13.56 eV.", "Up to 8 eV, the mean ε₂ of the transitions between bands has local peaks of 23 at 1.5 eV, 15 at 3.3 eV, 16 at 4.3 eV and 5.1 at 7.2 eV. It is already over 1 at 0.3 eV, the lowest energy that is looked at, so no onset is given. A clear window, in which it stays under 1 just above the plasmon, is looked for only where the plasmon lies under 5 eV.", "The absorption of a small sphere of it in water has no strong, clear peak between 0.5 and 5 eV, but rises to 61 μm² per μm³ by 5 eV. The sphere's plasmon needs ε₁ near −3.5 and a small ε₂.", "The remaining notes are on the crystal's structure and ground state.", "The crystal lies 11 meV per atom above another structure of this formula, one from Alexandria in space group P4/mmm."]}, "run_times": {"this_property": ["r²SCAN single point with independent-particle optics (4 atoms, 3,456 k-points, 70 bands, k·p interpolation between the k-points, spin-polarised): 76 s on 4 vCPUs (AMD EPYC)."]}}